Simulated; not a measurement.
{"formula": "GaCl3", "space_group": "C2/m", "property": "relaxed structure and ground state", "method": {"name": "SCAN", "program": "VASP 6.6.1", "in_general": "The crystal is relaxed with density functional theory in VASP, a plane-wave PAW code, using SCAN, a meta-GGA functional, with spin. DFT starts from a learned potential's guess (PET-MAD or PET-OMat) where that lies near the starting structure, and from the starting structure too where the guess goes far. A few collinear magnetic orders are tried wherever a moment survives, and the relaxation keeps the starting symmetry unless such an order lowers it. All this is at 0 K, for perfectly ordered crystals, without zero-point energy, spin–orbit coupling, a Hubbard U or long-range dispersion forces. VASP gives the energies, forces and stresses, and our own optimiser moves the atoms and the cell, with the stress corrected for the finite cutoff."}, "structure": {"cell": {"a": 12.251, "b": 6.858, "c": 7.096, "beta": 126.31}, "sites": [["Ga", "4i", 0.1584, 0, 0.2281], ["Cl", "4g", 0, 0.2375, 0], ["Cl", "4i", 0.197, 0, 0.5623], ["Cl", "4i", 0.3152, 0, 0.1875]], "relaxed_in": "SCAN", "starting_structure": "a measured one from the Crystallography Open Database", "before_relaxation": {"space_group": "C2/m", "cell": {"a": 11.948, "b": 6.855, "c": 7.05, "beta": 125.69}, "sites": [["Ga", "4i", 0.1587, 0, 0.23], ["Cl", "4g", 0, 0.2369, 0], ["Cl", "4i", 0.1924, 0, 0.5591], ["Cl", "4i", 0.3213, 0, 0.1953]]}}, "values": {"volume_Å3_per_atom": 30.03, "density_g_per_cm3": 2.43, "formation_energy_eV_per_atom": -1.29, "band_gap_eV": 4.71, "least_direct_gap_eV": 4.73, "magnetic_order": "none"}, "measured": ["Measured at an unlisted temperature: a = 11.948 Å, b = 6.855 Å, c = 7.050 Å and β = 125.69° (Zeitschrift für Kristallographie 219, 88, 2004; COD 8103997). The relaxed volume is 2.4% larger. In the measured cell, the relaxed fractional coordinates put every atom within 0.06 Å of its measured place."], "notes_on_the_results": {"notes": ["Relaxed GaCl₃: space group C2/m, 8 atoms in the primitive cell, 30.03 Å³ per atom, 2.43 g/cm³", "Neighbours: Ga has 4 Cl (1 at 2.11, 1 at 2.13 and 2 at 2.31 Å) [GaCl₄ tetrahedron, angles 90 to 122°]. Cl1 has 2 Ga at 2.31 Å (90° apart). Cl2 has 1 Ga at 2.13 Å. Cl3 has 1 Ga at 2.11 Å. The shortest Ga–Ga distance is 3.26 Å.", "The strongest bonds, judged by their lengths, form separate Ga₂Cl₆ groups, and the shortest contact between those is Cl–Cl at 3.60 Å.", "Formation energy: −1.290 eV per atom, from α-Ga (space group Cmce) and Cl₂ molecules.", "Magnetism: no moments survive from a start with parallel spins.", "Band gap (SCAN): 4.71 eV, indirect, from a point near k = (0.11, 0, 0.17) to Γ. At their nearest, the two edges' k-points lie 0.23 Å⁻¹ apart. The least direct gap is 4.73 eV, at Γ. Here k is in the reciprocal axes of the conventional cell."]}, "run_times": {"this_calculation": ["VASP, SCAN single point (8 atoms, 3×3×3 k-mesh, spin-polarised, light settings): 7.2 min on 4 vCPUs (Intel Xeon).", "The learned potential PET-OMat, finite-difference Hessian to precondition DFT's relaxation, 2 runs (8 atoms): 10 to 12 s each on 4 vCPUs (AMD EPYC).", "VASP, SCAN relaxation, 2 runs (8 atoms): 26 min (100 k-points, 7 steps) and 46 min (3×3×3 k-mesh, 10 steps) on 16 vCPUs (AMD EPYC).", "VASP, SCAN single point with band energies (8 atoms, 48 k-points, bands at 85 k-points): 10 min on 16 vCPUs (AMD EPYC).", "Together these used 23 vCPU-hours."]}}